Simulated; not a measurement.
{"formula": "Na2S4O6·2H2O", "space_group": "C2", "property": "shifts of the vibrations at Γ with pressure", "method": {"name": "harmonic modes at Γ, from force constants by perturbation theory in r²SCAN, in cells with 2% less and more volume, with the shape and atoms relaxed", "program": "The DFT code, with our own scripts for the modes and their slopes", "known_error": "In our tests on 14 insulators without moments, half of 62 measured slopes, all under 10 cm⁻¹ per GPa, were met within 0.4, and nine in ten within 1.1."}, "notes": ["A Grüneisen parameter is −d ln ν/d ln V, and a slope is that times the frequency over the bulk modulus, both at zero pressure and 0 K.", "In our tests, two codes' Grüneisen parameters differed by up to 0.15 for lines above 170 cm⁻¹, and mostly by up to 0.4 for those from 90 to 150, and none under 90 was compared. For a line near 90 cm⁻¹ that pressure softens fast, they were −5.9 and −4.4.", "Polar modes are taken at their transverse frequencies.", "The cell's angles change too, so the axes' changes needn't add up to the volume's.", "The remaining notes are on the crystal's structure and ground state.", "The gap in r²SCAN is typically 20 to 30% too narrow, by our tests."], "structure": {"cell": {"a": 14.514, "b": 6.331, "c": 5.42, "beta": 105.7}, "sites": [["Na", "4c", 0.2278, 0, 0.4784], ["H", "4c", 0.086, 0.6464, 0.258], ["H", "4c", 0.0975, 0.6559, 0.5519], ["S", "4c", 0.0234, 0.085, 0.8414], ["S", "4c", 0.1343, 0.3193, 0.9168], ["O", "4c", 0.0892, 0.5271, 0.8836], ["O", "4c", 0.1245, 0.7058, 0.4171], ["O", "4c", 0.1813, 0.2672, 0.7183], ["O", "4c", 0.193, 0.2801, 0.1767]], "relaxed_in": "r²SCAN", "starting_structure": "a calculated one from the Materials Project"}, "values": {"highest_mode_slope_cm-1_per_GPa": null, "highest_mode_gruneisen_parameter": null, "least_gruneisen_parameter_of_modes_from_50_cm-1": null, "modes": [{"frequency_cm-1": 64, "symmetry": "B", "allowed_in": "Raman and infrared", "gruneisen_parameter": 1.5, "slope_cm-1_per_GPa": 5.9, "kinetic_energy_and_motion": "S 66%, O 31%"}, {"frequency_cm-1": 79, "symmetry": "A", "allowed_in": "Raman and infrared", "gruneisen_parameter": 1.4, "slope_cm-1_per_GPa": 6.8, "kinetic_energy_and_motion": "O 83%"}, {"frequency_cm-1": 88, "symmetry": "B", "allowed_in": "Raman and infrared", "gruneisen_parameter": -0.1, "slope_cm-1_per_GPa": -0.5, "kinetic_energy_and_motion": "O 75%"}, {"frequency_cm-1": 91, "symmetry": "A", "allowed_in": "Raman and infrared", "gruneisen_parameter": 1.0, "slope_cm-1_per_GPa": 5.8, "kinetic_energy_and_motion": "O 65%, S 28%; bends S₄O₆ groups"}, {"frequency_cm-1": 97, "symmetry": "B", "allowed_in": "Raman and infrared", "gruneisen_parameter": 1.4, "slope_cm-1_per_GPa": 8.4, "kinetic_energy_and_motion": "O 82%"}, {"frequency_cm-1": 106, "symmetry": "A", "allowed_in": "Raman and infrared", "gruneisen_parameter": null, "slope_cm-1_per_GPa": null, "kinetic_energy_and_motion": "O 68%; shifts H₂O groups"}, {"frequency_cm-1": 111, "symmetry": "B", "allowed_in": "Raman and infrared", "gruneisen_parameter": 2.4, "slope_cm-1_per_GPa": 16.6, "kinetic_energy_and_motion": "O 61%, S 32%; turns S₄O₆ groups"}, {"frequency_cm-1": 119, "symmetry": "A", "allowed_in": "Raman and infrared", "gruneisen_parameter": 2.1, "slope_cm-1_per_GPa": 15.1, "kinetic_energy_and_motion": "O 52%, S 32%; bends S₄O₆ groups"}, {"frequency_cm-1": 125, "symmetry": "A", "allowed_in": "Raman and infrared", "gruneisen_parameter": 2.0, "slope_cm-1_per_GPa": 15.3, "kinetic_energy_and_motion": "Na 48%, O 40%"}, {"frequency_cm-1": 130, "symmetry": "B", "allowed_in": "Raman and infrared", "gruneisen_parameter": 2.1, "slope_cm-1_per_GPa": 17.0, "kinetic_energy_and_motion": "O 50%, Na 30%"}, {"frequency_cm-1": 138, "symmetry": "A", "allowed_in": "Raman and infrared", "gruneisen_parameter": 0.8, "slope_cm-1_per_GPa": 6.6, "kinetic_energy_and_motion": "O 36%, Na 36%, S 27%; bends S₄O₆ groups"}, {"frequency_cm-1": 147, "symmetry": "B", "allowed_in": "Raman and infrared", "gruneisen_parameter": 0.6, "slope_cm-1_per_GPa": 5.3, "kinetic_energy_and_motion": "O 51%, S 46%; bends S₄O₆ groups"}, {"frequency_cm-1": 171, "symmetry": "A", "allowed_in": "Raman and infrared", "gruneisen_parameter": 1.76, "slope_cm-1_per_GPa": 18.4, "kinetic_energy_and_motion": "Na 57%, O 28%"}, {"frequency_cm-1": 183, "symmetry": "B", "allowed_in": "Raman and infrared", "gruneisen_parameter": 1.12, "slope_cm-1_per_GPa": 12.5, "kinetic_energy_and_motion": "O 84%; shifts H₂O groups"}, {"frequency_cm-1": 187, "symmetry": "B", "allowed_in": "Raman and infrared", "gruneisen_parameter": 1.57, "slope_cm-1_per_GPa": 18.0, "kinetic_energy_and_motion": "Na 67%, O 27%"}, {"frequency_cm-1": 191, "symmetry": "A", "allowed_in": "Raman and infrared", "gruneisen_parameter": 1.45, "slope_cm-1_per_GPa": 17.0, "kinetic_energy_and_motion": "O 72%, Na 19%; shifts H₂O groups"}, {"frequency_cm-1": 201, "symmetry": "A", "allowed_in": "Raman and infrared", "gruneisen_parameter": 1.4, "slope_cm-1_per_GPa": 17.2, "kinetic_energy_and_motion": "Na 44%, O 39%, S 16%"}, {"frequency_cm-1": 217, "symmetry": "B", "allowed_in": "Raman and infrared", "gruneisen_parameter": 0.97, "slope_cm-1_per_GPa": 12.8, "kinetic_energy_and_motion": "Na 73%, O 22%"}, {"frequency_cm-1": 236, "symmetry": "A", "allowed_in": "Raman and infrared", "gruneisen_parameter": 0.7, "slope_cm-1_per_GPa": 10.2, "kinetic_energy_and_motion": "O 50%, Na 41%"}, {"frequency_cm-1": 267, "symmetry": "A", "allowed_in": "Raman and infrared", "gruneisen_parameter": 0.83, "slope_cm-1_per_GPa": 13.5, "kinetic_energy_and_motion": "O 77%, S 17%; bends S₄O₆ groups"}, {"frequency_cm-1": 277, "symmetry": "B", "allowed_in": "Raman and infrared", "gruneisen_parameter": 0.53, "slope_cm-1_per_GPa": 9.0, "kinetic_energy_and_motion": "Na 64%, O 30%"}, {"frequency_cm-1": 291, "symmetry": "B", "allowed_in": "Raman and infrared", "gruneisen_parameter": 0.35, "slope_cm-1_per_GPa": 6.2, "kinetic_energy_and_motion": "O 71%, S 23%; bends S₄O₆ groups"}, {"frequency_cm-1": 306, "symmetry": "B", "allowed_in": "Raman and infrared", "gruneisen_parameter": 0.42, "slope_cm-1_per_GPa": 7.8, "kinetic_energy_and_motion": "O 56%, S 42%; bends S₄O₆ groups"}, {"frequency_cm-1": 306, "symmetry": "A", "allowed_in": "Raman and infrared", "gruneisen_parameter": 0.38, "slope_cm-1_per_GPa": 7.0, "kinetic_energy_and_motion": "O 69%, S 30%; bends S₄O₆ groups"}, {"frequency_cm-1": 380, "symmetry": "A", "allowed_in": "Raman and infrared", "gruneisen_parameter": 0.25, "slope_cm-1_per_GPa": 5.9, "kinetic_energy_and_motion": "S 63%, O 36%; bends S₄O₆ groups"}, {"frequency_cm-1": 381, "symmetry": "B", "allowed_in": "Raman and infrared", "gruneisen_parameter": 0.35, "slope_cm-1_per_GPa": 8.0, "kinetic_energy_and_motion": "S 65%, O 35%; bends S₄O₆ groups"}, {"frequency_cm-1": 444, "symmetry": "A", "allowed_in": "Raman and infrared", "gruneisen_parameter": null, "slope_cm-1_per_GPa": null, "kinetic_energy_and_motion": "H 82%, O 16%; turns H₂O groups"}, {"frequency_cm-1": 446, "symmetry": "B", "allowed_in": "Raman and infrared", "gruneisen_parameter": null, "slope_cm-1_per_GPa": null, "kinetic_energy_and_motion": "H 77%, O 18%; turns H₂O groups"}, {"frequency_cm-1": 498, "symmetry": "B", "allowed_in": "Raman and infrared", "gruneisen_parameter": 0.27, "slope_cm-1_per_GPa": 8.1, "kinetic_energy_and_motion": "O 56%, H 29%; bends S₄O₆ groups"}, {"frequency_cm-1": 517, "symmetry": "A", "allowed_in": "Raman and infrared", "gruneisen_parameter": 0.05, "slope_cm-1_per_GPa": 1.6, "kinetic_energy_and_motion": "O 50%, S 39%; bends S₄O₆ groups"}, {"frequency_cm-1": 518, "symmetry": "A", "allowed_in": "Raman and infrared", "gruneisen_parameter": 0.11, "slope_cm-1_per_GPa": 3.4, "kinetic_energy_and_motion": "O 77%, S 19%; bends S₄O₆ groups"}, {"frequency_cm-1": 520, "symmetry": "B", "allowed_in": "Raman and infrared", "gruneisen_parameter": 0.07, "slope_cm-1_per_GPa": 2.1, "kinetic_energy_and_motion": "O 60%, H 22%, S 18%; bends S₄O₆ groups"}, {"frequency_cm-1": 536, "symmetry": "A", "allowed_in": "Raman and infrared", "gruneisen_parameter": 0.02, "slope_cm-1_per_GPa": 0.6, "kinetic_energy_and_motion": "S 77%, O 18%; stretches S–S"}, {"frequency_cm-1": 543, "symmetry": "B", "allowed_in": "Raman and infrared", "gruneisen_parameter": 0.29, "slope_cm-1_per_GPa": 9.6, "kinetic_energy_and_motion": "H 45%, O 34%, S 21%"}, {"frequency_cm-1": 582, "symmetry": "A", "allowed_in": "Raman and infrared", "gruneisen_parameter": 0.34, "slope_cm-1_per_GPa": 12.3, "kinetic_energy_and_motion": "H 68%, O 17%, S 16%; turns H₂O groups"}, {"frequency_cm-1": 618, "symmetry": "B", "allowed_in": "Raman and infrared", "gruneisen_parameter": -0.02, "slope_cm-1_per_GPa": -0.9, "kinetic_energy_and_motion": "H 34%, S 34%, O 31%"}, {"frequency_cm-1": 625, "symmetry": "B", "allowed_in": "Raman and infrared", "gruneisen_parameter": 0.41, "slope_cm-1_per_GPa": 15.5, "kinetic_energy_and_motion": "H 66%, O 22%; turns H₂O groups"}, {"frequency_cm-1": 633, "symmetry": "A", "allowed_in": "Raman and infrared", "gruneisen_parameter": 0.02, "slope_cm-1_per_GPa": 0.7, "kinetic_energy_and_motion": "H 51%, O 25%, S 23%"}, {"frequency_cm-1": 673, "symmetry": "A", "allowed_in": "Raman and infrared", "gruneisen_parameter": 0.72, "slope_cm-1_per_GPa": 29.5, "kinetic_energy_and_motion": "H 58%, O 22%, S 20%; turns H₂O groups"}, {"frequency_cm-1": 1025, "symmetry": "B", "allowed_in": "Raman and infrared", "gruneisen_parameter": 0.1, "slope_cm-1_per_GPa": 6.0, "kinetic_energy_and_motion": "O 91%; stretches S–O symmetrically"}, {"frequency_cm-1": 1051, "symmetry": "A", "allowed_in": "Raman and infrared", "gruneisen_parameter": 0.08, "slope_cm-1_per_GPa": 5.2, "kinetic_energy_and_motion": "O 88%; stretches S–O symmetrically"}, {"frequency_cm-1": 1217, "symmetry": "B", "allowed_in": "Raman and infrared", "gruneisen_parameter": 0.02, "slope_cm-1_per_GPa": 1.2, "kinetic_energy_and_motion": "O 56%, S 43%; stretches S–O antisymmetrically"}, {"frequency_cm-1": 1220, "symmetry": "A", "allowed_in": "Raman and infrared", "gruneisen_parameter": 0.14, "slope_cm-1_per_GPa": 10.3, "kinetic_energy_and_motion": "O 56%, S 43%; stretches S–O antisymmetrically"}, {"frequency_cm-1": 1235, "symmetry": "B", "allowed_in": "Raman and infrared", "gruneisen_parameter": 0.16, "slope_cm-1_per_GPa": 12.4, "kinetic_energy_and_motion": "O 56%, S 44%; stretches S–O antisymmetrically"}, {"frequency_cm-1": 1236, "symmetry": "A", "allowed_in": "Raman and infrared", "gruneisen_parameter": 0.07, "slope_cm-1_per_GPa": 5.0, "kinetic_energy_and_motion": "O 56%, S 44%; stretches S–O antisymmetrically"}, {"frequency_cm-1": 1617, "symmetry": "B", "allowed_in": "Raman and infrared", "gruneisen_parameter": null, "slope_cm-1_per_GPa": null, "kinetic_energy_and_motion": "H 92%; bends H₂O groups"}, {"frequency_cm-1": 1625, "symmetry": "A", "allowed_in": "Raman and infrared", "gruneisen_parameter": null, "slope_cm-1_per_GPa": null, "kinetic_energy_and_motion": "H 93%; bends H₂O groups"}, {"frequency_cm-1": 3630, "symmetry": "A", "allowed_in": "Raman and infrared", "gruneisen_parameter": -0.11, "slope_cm-1_per_GPa": -24.2, "kinetic_energy_and_motion": "H 96%; stretches O–H"}, {"frequency_cm-1": 3633, "symmetry": "B", "allowed_in": "Raman and infrared", "gruneisen_parameter": -0.1, "slope_cm-1_per_GPa": -21.2, "kinetic_energy_and_motion": "H 96%; stretches O–H symmetrically"}, {"frequency_cm-1": 3722, "symmetry": "B", "allowed_in": "Raman and infrared", "gruneisen_parameter": null, "slope_cm-1_per_GPa": null, "kinetic_energy_and_motion": "H 93%; stretches O–H antisymmetrically"}, {"frequency_cm-1": 3727, "symmetry": "A", "allowed_in": "Raman and infrared", "gruneisen_parameter": null, "slope_cm-1_per_GPa": null, "kinetic_energy_and_motion": "H 93%; stretches O–H antisymmetrically"}], "bulk_modulus_GPa": 16, "percent_change_of_axes_for_1_percent_of_volume": {"a": 0.65, "b": 0.24, "c": -0.01}}, "ground_state": {"method": "r²SCAN", "program": "dft", "energy_above_hull_meV_per_atom": 40, "magnetic_order": "none"}, "notes_on_the_results": {"notes": ["The lines at 106, 444, 446, 1617, 1625, 3722 and 3727 cm⁻¹ move too unevenly on the two sides to have a single slope. Squeezing and stretching give Grüneisen parameters of 2.62 and 1.02 at 106 cm⁻¹; −0.06 and −1.91 at 444 cm⁻¹; 0.28 and −1.50 at 446 cm⁻¹; 0.06 and −0.07 at 1617 cm⁻¹; 0.13 and −0.02 at 1625 cm⁻¹; 0.05 and 0.09 at 3722 cm⁻¹; 0.06 and 0.11 at 3727 cm⁻¹. Any other figure for such a line is the mean of the two sides', and counts as no value.", "A separate calculation of its harmonic spectrum, by frozen waves, found no imaginary mode at its own wavevectors."]}, "run_times": {"this_property": ["r²SCAN relaxation in a fixed cell, 7 runs (18 atoms, 160 k-points): from 23 s (4 steps) to 37 s (8 steps) on 16 vCPUs (AMD EPYC), summing to 3.3 min.", "r²SCAN DFPT Γ-point phonons with their ground state, 3 runs (18 atoms, 48 k-points): 31 to 49 s each on 16 vCPUs (Intel Xeon), summing to 2.1 min.", "Together these used 86 vCPU-minutes."]}}